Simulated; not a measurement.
{"formula": "Eu(NO3)3", "space_group": "P2_1/c", "property": "one free layer's structure and bands, and the energy to peel it off the crystal", "method": {"name": "r²SCAN+rVV10, with HSE06 for the gap that is marked so", "program": "dft", "known_error": "Layers with moments or a Hubbard U are all but untested against measurement, and in our tests of r²SCAN+rVV10 on others its exfoliation energies lay within the wide scatter of measurements for three crystals and 35% under the one measurement for a fourth, the gaps of 11 monolayers were on average a fifth narrower than tunnelling spectra give on a substrate (which itself narrows them), and the ionisation energies of three dichalcogenides were within 0.15 eV of the usual values on a substrate, so that with the narrow gaps their affinities came out 0.4 to 0.6 eV too large, while wide-gap BN's ionisation energy was 1.5 eV too small. Those tests were all without HSE06."}, "notes": ["X lies along the layer's a, and Y along its b.", "The f electrons may fill other orbitals in each run in HSE06, which isn't checked, so those gaps are less sure.", "The layer's values leave out spin–orbit coupling.", "The free layer keeps the order of spins that it has within the crystal, and no other was tried.", "The shortest contact between the crystal's layers is O–O.", "The layer was relaxed with about 14 Å of vacuum between its images, keeping its symmetry, and wasn't tested for distortions or unstable vibrations. Its cell is converged to about 0.3% by its stress, with any steps made between relaxations in fixed cells.", "The space group and the ground state are the bulk crystal's, as are the sizes of the errors in the later notes, though their warnings about the method hold for the layer too.", "The remaining notes are on the crystal's structure and ground state.", "r²SCAN puts Eu's filled 4f levels too high, which narrows the gap of a compound of divalent Eu or closes it, and its volume can be 5% too small. It also binds trivalent Eu too weakly, by about 0.6 eV for each Eu atom beyond its usual error, in our test against measurement.", "Beside the open 4f shell of trivalent Ce, Eu or Yb, the gap in r²SCAN+rVV10 usually opens at the 4f levels, and was 4 to 8 times too narrow in our tests on five oxides.", "r²SCAN+rVV10 can choose the wrong magnetic order, or give one to a crystal that really has none."], "caution": "Some of these results are doubtful; see the notes after them.", "structure": {"free_layer": {"layer_group_in_its_standard_setting": "p2_1/b11", "cell": {"a": 6.226, "b": 9.785, "gamma": 90.0}, "columns": ["element", "x", "y", "height_Å", "moment_within_its_sphere_μB"], "atoms": [["Eu", 0.1801, 0.8056, -2.611, 6.05], ["Eu", 0.3199, 0.3056, -2.611, 6.05], ["Eu", 0.6801, 0.6944, 2.611, 6.05], ["Eu", 0.8199, 0.1944, 2.611, 6.05], ["N", 0.2043, 0.0607, -4.165, 0.0], ["N", 0.2957, 0.5607, -4.165, 0.0], ["N", 0.727, 0.8316, -3.154, 0.0], ["N", 0.773, 0.3316, -3.154, 0.0], ["N", 0.1164, 0.3347, -0.047, 0.0], ["N", 0.3836, 0.8347, -0.047, 0.0], ["N", 0.6164, 0.1653, 0.047, 0.0], ["N", 0.8836, 0.6653, 0.047, 0.0], ["N", 0.227, 0.6684, 3.154, 0.0], ["N", 0.273, 0.1684, 3.154, 0.0], ["N", 0.7043, 0.4393, 4.165, 0.0], ["N", 0.7957, 0.9393, 4.165, 0.0], ["O", 0.2492, 0.6665, -4.761, -0.02], ["O", 0.2508, 0.1665, -4.761, -0.02], ["O", 0.1456, 0.9537, -4.706, -0.01], ["O", 0.3544, 0.4537, -4.706, -0.01], ["O", 0.6663, 0.2386, -3.697, -0.01], ["O", 0.8337, 0.7386, -3.697, -0.01], ["O", 0.5341, 0.8477, -3.438, -0.01], ["O", 0.9659, 0.3477, -3.438, -0.01], ["O", 0.2194, 0.061, -2.874, -0.02], ["O", 0.2806, 0.561, -2.874, -0.02], ["O", 0.6816, 0.4099, -2.338, -0.01], ["O", 0.8184, 0.9099, -2.338, -0.01], ["O", 0.5377, 0.1571, -1.081, -0.01], ["O", 0.9623, 0.6571, -1.081, -0.01], ["O", 0.0698, 0.2373, -0.825, -0.03], ["O", 0.4302, 0.7373, -0.825, -0.03], ["O", 0.2462, 0.4228, -0.465, -0.03], ["O", 0.2538, 0.9228, -0.465, -0.03], ["O", 0.7462, 0.0772, 0.465, -0.03], ["O", 0.7538, 0.5772, 0.465, -0.03], ["O", 0.5698, 0.2627, 0.825, -0.03], ["O", 0.9302, 0.7627, 0.825, -0.03], ["O", 0.0377, 0.3429, 1.081, -0.01], ["O", 0.4623, 0.8429, 1.081, -0.01], ["O", 0.1816, 0.0901, 2.338, -0.01], ["O", 0.3184, 0.5901, 2.338, -0.01], ["O", 0.7194, 0.439, 2.874, -0.02], ["O", 0.7806, 0.939, 2.874, -0.02], ["O", 0.0341, 0.6523, 3.438, -0.01], ["O", 0.4659, 0.1523, 3.438, -0.01], ["O", 0.1663, 0.2614, 3.697, -0.01], ["O", 0.3337, 0.7614, 3.697, -0.01], ["O", 0.6456, 0.5463, 4.706, -0.01], ["O", 0.8545, 0.0463, 4.706, -0.01], ["O", 0.7492, 0.8335, 4.761, -0.02], ["O", 0.7508, 0.3335, 4.761, -0.02]], "relaxed_in": "r²SCAN+rVV10"}, "bulk_crystal": {"cell": {"a": 10.928, "b": 6.226, "c": 9.785, "beta": 93.58}, "sites": [["Eu", "4e", 0.2403, 0.179, 0.2119], ["N", "4e", 0.0054, 0.1171, 0.6668], ["N", "4e", 0.2915, 0.7267, 0.1933], ["N", "4e", 0.3835, 0.2121, 0.9687], ["O", "4e", 0.0438, 0.2463, 0.581], ["O", "4e", 0.0767, 0.0712, 0.7694], ["O", "4e", 0.098, 0.5385, 0.8485], ["O", "4e", 0.2207, 0.6841, 0.6044], ["O", "4e", 0.2652, 0.2244, 0.9589], ["O", "4e", 0.3179, 0.5332, 0.1837], ["O", "4e", 0.3368, 0.6636, 0.7908], ["O", "4e", 0.4328, 0.1536, 0.0794], ["O", "4e", 0.439, 0.2392, 0.3676]], "relaxed_in": "r²SCAN+rVV10", "starting_structure": "a calculated one from the Materials Project"}}, "values": {"exfoliation_energy_meV_per_Å2": 14.0, "exfoliation_energy_meV_per_atom": 16, "layer_band_gap_eV": 0.37, "layer_gap_is_direct": null, "layer_least_direct_gap_within_one_spin_eV": 0.38, "layer_least_direct_gap_at": "Γ", "layer_band_gap_hse06_eV": 2.85, "layer_ionisation_energy_eV": 8.23, "layer_electron_affinity_eV": 7.86, "layer_magnetic_order": "ferromagnetic", "layer_net_moment_μB_per_formula_unit": 6.0, "layer_thickness_between_outermost_nuclei_Å": 9.52, "layer_strain_when_freed_percent": 0.0, "layer_spacing_in_the_crystal_Å": 10.91, "shortest_contact_between_layers_Å": 2.92}, "ground_state": {"method": "r²SCAN+rVV10", "program": "dft", "energy_above_hull_meV_per_atom": 0, "magnetic_order": "ferromagnetic", "kind_of_order_is_decided_in_this_method": false}, "notes_on_the_results": {"notes": ["The layer's gap comes out indirect, with its valence top at Y and its conduction bottom at a point 0.8 of the way from Γ to X, but by under 0.1 eV, too little for the method to settle.", "In HSE06, by the DFT code, at the same positions and without spin–orbit coupling, the layer's gap is 2.85 eV. The crystal's gap in HSE06 is 2.82 eV.", "The remaining notes are on the crystal's structure and ground state.", "Its Eu has a moment of about 6 μB, which marks it as trivalent, or nearly so. The real trivalent ion has no moment in its ground state, since its orbital moment, which is left out here, cancels its spin. r²SCAN+rVV10 also puts its one empty majority-spin 4f level at or just above the Fermi level, which closes any real gap or makes it far too narrow.", "The magnetic order is undecided, since the lowest states are too close to rank with confidence."]}, "run_times": {"this_property": ["r²SCAN+rVV10 single point, 12 runs (52 atoms, spin-polarised): from 47 s to 1.8 min (both of those: 80 k-points) on 16 vCPUs (AMD EPYC), summing to 12 min.", "r²SCAN+rVV10 relaxation in a fixed cell, 3 runs (52 atoms, 20 k-points, spin-polarised, cell with vacuum, 7 steps): 1.8 min each on 16 vCPUs (AMD EPYC), summing to 5.3 min.", "r²SCAN+rVV10 single point with band energies, 2 runs (52 atoms, 20 k-points, spin-polarised, cell with vacuum): 2.3 min (bands at 48 k-points) and 2.4 min (bands at 44 k-points) on 16 vCPUs (AMD EPYC).", "HSE06 single point with band energies, 2 runs (52 atoms, spin-polarised): 2.1 min (18 k-points, bands at 3 k-points) and 2.1 min (6 k-points, bands at 2 k-points, cell with vacuum) on 32 vCPUs (AMD EPYC).", "Together these used 8.2 vCPU-hours."]}}